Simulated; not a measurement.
{"formula": "Y4Ti3O12", "space_group": "P-1", "property": "spin–orbit splittings at the band edges", "method": {"name": "r²SCAN with spin–orbit coupling", "program": "dft", "known_error": "In our tests on 11 semiconductors with no atom heavier than tellurium, r²SCAN's split-off energies were typically 5% under the measured ones (in Carrier and Wei, arXiv:cond-mat/0403409), while its gaps are usually too narrow, and its spin splittings have had only one test against measurement (Sakano et al., arXiv:1205.3005)."}, "notes": ["The bands, and so the gap, were made self-consistent with spin–orbit coupling, with no atom moved.", "The crystal has an inversion, which with time reversal keeps every level twofold, so no band's spins are split.", "Coordinates of k are in the reciprocal axes of the conventional cell.", "The remaining notes are on the crystal's structure and ground state.", "In a wide-gap oxide of Ti, V, Nb, Ta, Mo or W, the gap in r²SCAN is typically 0 to 15% below the measured edge of absorption, by our tests."], "caution": "The crystal's structure or ground state is in some doubt; see the notes after the results.", "values": {"r²SCAN_gap_without_the_coupling_eV": 3.26, "r²SCAN_gap_with_the_coupling_eV": 3.26, "valence_top_at": "zone-boundary point k = (0.5, −0.5, 0)", "conduction_bottom_at": "Γ", "valence_spin_splitting_meV": 0, "valence_spin_splitting_coefficient_α_eV_Å": 0, "conduction_spin_splitting_meV": 0, "conduction_spin_splitting_coefficient_α_eV_Å": 0}, "structure": {"cell": {"a": 6.171, "b": 6.386, "c": 12.791, "alpha": 99.35, "beta": 102.93, "gamma": 96.06}, "sites": [["Y", "2i", 0.1067, 0.1364, 0.4063], ["Y", "2i", 0.2251, 0.3956, 0.688], ["Y", "2i", 0.209, 0.402, 0.1808], ["Y", "2i", 0.3724, 0.709, 0.9569], ["Ti", "2i", 0.0625, 0.1518, 0.8946], ["Ti", "2i", 0.3286, 0.646, 0.443], ["Ti", "2i", 0.4981, 0.9738, 0.7155], ["O", "2i", 0.0242, 0.7765, 0.98], ["O", "2i", 0.0941, 0.4077, 0.8447], ["O", "2i", 0.0914, 0.432, 0.3403], ["O", "2i", 0.0922, 0.8064, 0.4581], ["O", "2i", 0.1742, 0.0315, 0.2148], ["O", "2i", 0.2166, 0.0507, 0.6998], ["O", "2i", 0.4136, 0.5376, 0.0901], ["O", "2i", 0.33, 0.4321, 0.5331], ["O", "2i", 0.3303, 0.0649, 0.9311], ["O", "2i", 0.4083, 0.7129, 0.3139], ["O", "2i", 0.4375, 0.7224, 0.7702], ["O", "2i", 0.4847, 0.1384, 0.419]], "relaxed_in": "r²SCAN", "starting_structure": "a guess, made by putting other elements into a known structure and scaling its cell"}, "ground_state": {"method": "r²SCAN", "program": "dft", "energy_above_hull_meV_per_atom": 57, "magnetic_order": "none"}, "notes_on_the_results": {"notes": ["Without the coupling, neither edge is a threefold level that lies clear of the other bands, so no split-off energy is given.", "The remaining notes are on the crystal's structure and ground state.", "The crystal's relaxation moved far from the starting structure."]}, "run_times": {"this_property": ["r²SCAN+SOC single point with band energies (38 atoms, 24 k-points, with a search for the band edges over many further k-points): 48 s on 16 vCPUs (AMD EPYC)."]}}